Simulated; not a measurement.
{"formula": "Na2SnF6", "space_group": "P4_2/mnm", "property": "infrared spectrum", "method": {"name": "r²SCAN, from the harmonic vibrations at Γ and the Born charges", "program": "dft", "known_error": "In our tests of r²SCAN on 200 measured infrared and Raman lines of 41 crystals, half of the frequencies were within 1.6% and nine in ten within 7%, soft ones worst, but no intensity was compared with a measurement."}, "notes": ["By symmetry, the optical modes are 4A1g + 2B1g + 4B2g + 6Eg, seen in Raman spectra alone; 4A2u + 8Eu, seen in infrared spectra alone; and A1u + 2A2g + 5B1u + B2u, seen in neither.", "Only a few kinds of bond are examined in naming a mode's motion, so it may also stretch others.", "The lines are at their harmonic, transverse frequencies. Stability away from Γ wasn't calculated. Intensities are areas, averaged over directions and for a mole of the formula as it's written. A relative one has the largest as 100, and is null where symmetry forbids the line. Brackets give the direction of the field that is absorbed. Only the main shares of the kinetic energy are given.", "The values leave out spin–orbit coupling.", "The remaining notes are on the crystal's structure and ground state.", "The gap of a halide in r²SCAN is typically 25 to 35% too narrow, by our tests."], "structure": {"cell": {"a": 5.043, "c": 10.069}, "sites": [["Na", "4e", 0, 0, 0.3363], ["Sn", "2a", 0, 0, 0], ["F", "4f", 0.2772, 0.2772, 0], ["F", "8j", 0.3135, 0.3135, 0.3549]], "relaxed_in": "r²SCAN", "starting_structure": "a calculated one from the Materials Project"}, "values": {"infrared_active_lines": 12, "strongest_line_cm-1": 538, "its_intensity_km_per_mol": 495, "total_intensity_km_per_mol": 1493, "highest_polar_longitudinal_frequency_cm-1": 605, "lines": [{"frequency_cm-1": 33, "symmetry": "B1g", "relative_intensity": null, "raman_active": true, "kinetic_energy": "F 100%", "motion": "turns SnF₆ groups"}, {"frequency_cm-1": 55, "symmetry": "Eu (⊥ c)", "relative_intensity": 0, "raman_active": false, "kinetic_energy": "Sn 52%, F 39%", "motion": "shifts SnF₆ groups"}, {"frequency_cm-1": 60, "symmetry": "A2g", "relative_intensity": null, "raman_active": false, "kinetic_energy": "F 100%", "motion": "turns SnF₆ groups"}, {"frequency_cm-1": 91, "symmetry": "Eg", "relative_intensity": null, "raman_active": true, "kinetic_energy": "F 55%, Na 45%"}, {"frequency_cm-1": 97, "symmetry": "B1u", "relative_intensity": null, "raman_active": false, "kinetic_energy": "Sn 61%, F 35%", "motion": "shifts SnF₆ groups"}, {"frequency_cm-1": 120, "symmetry": "Eg", "relative_intensity": null, "raman_active": true, "kinetic_energy": "F 85%, Na 15%", "motion": "turns SnF₆ groups"}, {"frequency_cm-1": 149, "symmetry": "A1u", "relative_intensity": null, "raman_active": false, "kinetic_energy": "F 100%", "motion": "bends SnF₆ groups"}, {"frequency_cm-1": 152, "symmetry": "Eu (⊥ c)", "relative_intensity": 29, "raman_active": false, "kinetic_energy": "Na 63%, F 35%"}, {"frequency_cm-1": 157, "symmetry": "B1u", "relative_intensity": null, "raman_active": false, "kinetic_energy": "Na 58%, F 41%"}, {"frequency_cm-1": 168, "symmetry": "B2u", "relative_intensity": null, "raman_active": false, "kinetic_energy": "F 100%", "motion": "bends SnF₆ groups"}, {"frequency_cm-1": 172, "symmetry": "Eu (⊥ c)", "relative_intensity": 7, "raman_active": false, "kinetic_energy": "F 83%", "motion": "bends SnF₆ groups"}, {"frequency_cm-1": 182, "symmetry": "Eg", "relative_intensity": null, "raman_active": true, "kinetic_energy": "Na 64%, F 36%"}, {"frequency_cm-1": 217, "symmetry": "Eu (⊥ c)", "relative_intensity": 18, "raman_active": false, "kinetic_energy": "F 50%, Sn 34%, Na 16%", "motion": "bends SnF₆ groups"}, {"frequency_cm-1": 218, "symmetry": "A2u (∥ c)", "relative_intensity": 14, "raman_active": false, "kinetic_energy": "Na 66%, F 22%"}, {"frequency_cm-1": 230, "symmetry": "B2g", "relative_intensity": null, "raman_active": true, "kinetic_energy": "Na 70%, F 30%"}, {"frequency_cm-1": 233, "symmetry": "A1g", "relative_intensity": null, "raman_active": true, "kinetic_energy": "Na 97%"}, {"frequency_cm-1": 239, "symmetry": "Eg", "relative_intensity": null, "raman_active": true, "kinetic_energy": "Na 60%, F 40%"}, {"frequency_cm-1": 240, "symmetry": "B1g", "relative_intensity": null, "raman_active": true, "kinetic_energy": "F 100%", "motion": "bends SnF₆ groups"}, {"frequency_cm-1": 245, "symmetry": "Eu (⊥ c)", "relative_intensity": 0, "raman_active": false, "kinetic_energy": "F 47%, Na 29%, Sn 24%", "motion": "bends SnF₆ groups"}, {"frequency_cm-1": 247, "symmetry": "A2g", "relative_intensity": null, "raman_active": false, "kinetic_energy": "F 100%", "motion": "bends SnF₆ groups"}, {"frequency_cm-1": 249, "symmetry": "A2u (∥ c)", "relative_intensity": 11, "raman_active": false, "kinetic_energy": "F 83%, Na 17%", "motion": "bends SnF₆ groups"}, {"frequency_cm-1": 256, "symmetry": "Eu (⊥ c)", "relative_intensity": 35, "raman_active": false, "kinetic_energy": "Na 55%, F 43%"}, {"frequency_cm-1": 258, "symmetry": "Eg", "relative_intensity": null, "raman_active": true, "kinetic_energy": "F 85%, Na 15%", "motion": "bends SnF₆ groups"}, {"frequency_cm-1": 268, "symmetry": "B1u", "relative_intensity": null, "raman_active": false, "kinetic_energy": "F 69%, Na 30%", "motion": "bends SnF₆ groups"}, {"frequency_cm-1": 288, "symmetry": "A2u (∥ c)", "relative_intensity": 32, "raman_active": false, "kinetic_energy": "F 75%, Sn 25%", "motion": "bends SnF₆ groups"}, {"frequency_cm-1": 292, "symmetry": "A1g", "relative_intensity": null, "raman_active": true, "kinetic_energy": "F 97%", "motion": "bends SnF₆ groups"}, {"frequency_cm-1": 325, "symmetry": "B1u", "relative_intensity": null, "raman_active": false, "kinetic_energy": "F 79%", "motion": "bends SnF₆ groups"}, {"frequency_cm-1": 329, "symmetry": "B2g", "relative_intensity": null, "raman_active": true, "kinetic_energy": "F 71%, Na 29%", "motion": "bends SnF₆ groups"}, {"frequency_cm-1": 473, "symmetry": "Eg", "relative_intensity": null, "raman_active": true, "kinetic_energy": "F 99%", "motion": "stretches Sn–F antisymmetrically"}, {"frequency_cm-1": 475, "symmetry": "A1g", "relative_intensity": null, "raman_active": true, "kinetic_energy": "F 100%", "motion": "stretches Sn–F antisymmetrically"}, {"frequency_cm-1": 479, "symmetry": "B2g", "relative_intensity": null, "raman_active": true, "kinetic_energy": "F 100%", "motion": "stretches Sn–F antisymmetrically"}, {"frequency_cm-1": 538, "symmetry": "Eu (⊥ c)", "relative_intensity": 100, "raman_active": false, "kinetic_energy": "F 81%, Sn 18%", "motion": "stretches Sn–F antisymmetrically"}, {"frequency_cm-1": 542, "symmetry": "Eu (⊥ c)", "relative_intensity": 9, "raman_active": false, "kinetic_energy": "F 81%, Sn 19%", "motion": "stretches Sn–F antisymmetrically"}, {"frequency_cm-1": 555, "symmetry": "A2u (∥ c)", "relative_intensity": 46, "raman_active": false, "kinetic_energy": "F 80%, Sn 20%", "motion": "stretches Sn–F antisymmetrically"}, {"frequency_cm-1": 573, "symmetry": "A1g", "relative_intensity": null, "raman_active": true, "kinetic_energy": "F 100%", "motion": "stretches Sn–F symmetrically"}, {"frequency_cm-1": 576, "symmetry": "B2g", "relative_intensity": null, "raman_active": true, "kinetic_energy": "F 99%", "motion": "stretches Sn–F symmetrically"}, {"frequency_cm-1": 600, "symmetry": "B1u", "relative_intensity": null, "raman_active": false, "kinetic_energy": "F 75%, Sn 24%", "motion": "stretches Sn–F antisymmetrically"}]}, "ground_state": {"method": "r²SCAN", "program": "dft", "energy_above_hull_meV_per_atom": 0, "magnetic_order": "none"}, "notes_on_the_results": {"notes": ["The Born charges, as means over directions and each element's atoms, are 1.08 for Na, 3.48 for Sn and −0.94 for F. A line's dipole needn't follow from the mean Born charges, since their principal values run from −1.39 to −0.70 for F."]}, "run_times": {"this_property": ["r²SCAN DFPT Γ-point phonons, permittivity and Born charges with their ground state (18 atoms, 75 k-points, further k-points of its own for the field's response): 1.8 min on 4 vCPUs (Intel Xeon 6975P-C)."]}}